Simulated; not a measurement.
{"formula": "YMgAlSe4", "space_group": "Imma", "property": "point defect", "of": {"defect": "Si on Al's site"}, "method": {"name": "HSE06 supercell at one k-point, with the atoms held where r²SCAN+rVV10 left them after a search in PBEsol, and corrected for its size", "program": "VASP 6.6.1, with our DFT code for the band gap and the permittivities, and pydefect 0.10.1 for the correction"}, "notes": ["Charges from +1 to −1 were calculated, in a supercell of 56 atoms whose images lie 11.1 Å apart. There, at one mean-value k-point, away from Γ, VASP relaxed eleven defect structures with PBEsol, and then, with r²SCAN+rVV10, the best at each charge that the defect held. A relaxation stops, often at its first step in the second functional, once it is predicted to gain under 4 meV more in the first or 8 meV in the second, and that gain is counted. One that runs out of steps may have up to 50 meV left. The size correction (after Kumagai and Oba) uses a static permittivity of 11.8 to 13.5 by axis.", "Only the nearest neighbours are listed, so longer bonds may be left out.", "A shallow level's depth isn't the hybrid's own, since the model takes its mass and permittivity from the study in r²SCAN."], "caution": "The crystal's structure or ground state is in some doubt; see the notes after the results.", "values": {"host_band_gap_eV": 1.4, "stable_charges": [1, 0], "transition_levels": [{"charges": "+1/0", "above_valence_band_eV": 1.37, "below_conduction_band_eV": 0.02, "kind": "shallow donor"}]}, "structure": {"cell": {"a": 7.867, "b": 7.874, "c": 11.121}, "sites": [["Y", "4c", 0.25, 0.25, 0.25], ["Mg", "4a", 0, 0, 0], ["Al", "4e", 0, 0.25, 0.619], ["Se", "8h", 0, 0.0065, 0.7524], ["Se", "8i", 0.2408, 0.25, 0.9963]], "relaxed_in": "r²SCAN+rVV10", "starting_structure": "a calculated one from the Alexandria database"}, "ground_state": {"method": "r²SCAN+rVV10", "program": "our DFT code", "energy_above_hull_meV_per_atom": 58, "magnetic_order": "none"}, "notes_on_the_results": {"notes": ["VASP then ran HSE06 on three of the defect's structures and on the perfect cell, with the atoms held. Those are the states that were stable in r²SCAN or might become so, and the hybrid hasn't tested any other charge. The valence-band top is the perfect cell's highest level, moved by r²SCAN's step from its k-point to the true top, and the gap of 1.4 eV is HSE06's by our DFT code.", "As the Fermi level rises through the gap, the defect's charge goes from +1 to 0. (+1/0) is shallow: no deeper state of its electron was found, and a hydrogen-like model with a calculated band mass of 0.26 free-electron masses binds it by roughly 0.023 eV. No negative state was found to be stable in the gap (though the crossing (+1/−1) lies only 0.14 eV inside the conduction band).", "Counting from the valence-band top, the study from r²SCAN+rVV10's energies, in the same gap, has (+1/0) shallow, about 0.023 eV from the conduction-band bottom by a hydrogen-like model.", "At a charge of +1, it has 4 Se at 2.30 to 2.33 Å, where Al had 4 Se at 2.42 Å.", "At a charge of −1 the extra electrons spread widely from each of the search's usual starting structures that settled in PBEsol, whose conduction band lies too low. So four distorted starting structures were relaxed again at a k-point where that band lies 0.71 eV higher. The lowest structure that kept those electrons localised was relaxed in r²SCAN+rVV10 at the usual k-point, and kept them there too.", "The remaining notes are on the crystal's structure and ground state.", "At its size, the gap in r²SCAN+rVV10 is typically 20 to 40% too narrow, by our tests, and can be under half the real one."], "on_the_method": {"known_error": "Twenty donors' levels were 0.13 eV from measured ones on average, but the eight deeper than 0.1 eV were 0.3 off and the worst 1.2."}}, "run_times": {"this_property": ["Our DFT code, r²SCAN single point, 2 runs (14 atoms): 8 s (3×3×3 k-mesh) and 18 s (5×5×5 k-mesh) on 4 vCPUs (AMD EPYC).", "Our DFT code, r²SCAN single point with band energies (14 atoms, 3×3×3 k-mesh, bands at 47 k-points): 10 s on 16 vCPUs (AMD EPYC).", "Our DFT code, r²SCAN single point with band energies, 2 runs (14 atoms): 11 s (3×3×3 k-mesh, bands at 5 k-points) and 13 s (4×4×4 k-mesh, bands at 4 k-points) on 4 vCPUs.", "Our DFT code, HSE06 single point (14 atoms, 48 k-points): 2.2 min on 16 vCPUs (Intel Xeon).", "Our DFT code, r²SCAN DFPT Γ-point phonons, permittivity and Born charges with their ground state (14 atoms, 72 k-points, further k-points of its own for the field's response): 60 s on 16 vCPUs (AMD EPYC).", "pydefect, finite-size charge corrections, 13 runs: 2 to 3 s each on 4 vCPUs, summing to 28 s.", "Its runs, timed or not, include those on the perfect crystal, and the semilocal search for the defect's structures."]}}